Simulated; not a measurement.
{"formula": "Ba2NiAs3", "space_group": "Fmmm", "property": "relaxed structure and formation energy", "method": {"name": "r²SCAN+rVV10", "program": "dft"}, "notes": ["A learned potential took the relaxation's first steps, and DFT finished it. No distortion of lower symmetry was looked for, except any that an order of spins or orbitals brings, so the crystal may be unstable against one.", "The hull is built from a list of measured and predicted phases of these elements, in the same method. Most of those were relaxed by a learned potential and then loosely by DFT, which in a few left the potential's cell as it was.", "In our tests the cohesive energies of 22 transition metals missed by 0.4 eV per atom on average, and a compound carries its elements' errors in proportion.", "The states at the Fermi level are averaged over about 0.1 eV.", "A label such as Ba1 counts that element's sites, in the structure's order.", "The formation energy is relative to bcc Ba, ferromagnetic fcc Ni and grey As.", "Our list of phases has no other structure of this formula, so none was compared."], "structure": {"cell": {"a": 9.25, "b": 9.3, "c": 14.679}, "sites": [["Ba", "8f", 0.25, 0.25, 0.25], ["Ba", "8h", 0, 0.2221, 0], ["Ni", "8i", 0, 0, 0.3312], ["As", "8i", 0, 0, 0.1777], ["As", "16n", 0.2058, 0, 0.4166]], "relaxed_in": "r²SCAN+rVV10", "before_relaxation": {"source": "a calculated one from the Alexandria database", "space_group": "Fmmm", "cell": {"a": 9.343, "b": 9.458, "c": 14.826}, "sites": [["Ba", "8f", 0.25, 0.25, 0.25], ["Ba", "8h", 0, 0.2253, 0], ["Ni", "8i", 0, 0, 0.3305], ["As", "8i", 0, 0, 0.1756], ["As", "16n", 0.2079, 0, 0.4157]]}}, "values": {"formation_energy_eV_per_atom": -0.909, "energy_above_hull_meV_per_atom": 114, "cohesive_energy_eV_per_atom": 4.0, "band_gap_eV": 0.0, "states_at_fermi_level_per_eV_per_atom": 0.63, "unenhanced_sommerfeld_coefficient_mJ_per_K2_per_mol_of_atoms": 1.49, "density_g_per_cm3": 5.87, "volume_Å3_per_atom": 26.31, "magnetic_order": "none", "dimensions_of_bonding": 3, "is_polar": false, "nearest_neighbours_Å": {"Ni–As": 2.25, "Ba–As": 3.33}, "neighbours": {"Ba1": "8 As (4 at 3.40 and 4 at 3.45 Å)", "Ba2": "10 As (2 at 3.33, 4 at 3.44 and 4 at 3.63 Å) and 2 Ni at 3.58 Å", "Ni": "3 As (1 at 2.25 and 2 at 2.28 Å) [NiAs₃ trigonal plane]", "As1": "1 Ni at 2.25 Å and 6 Ba (2 at 3.33 and 4 at 3.45 Å)", "As2": "1 Ni at 2.28 Å, 1 As at 2.45 Å (Ni–As–As 123°) and 6 Ba (2 at 3.40, 2 at 3.44 and 2 at 3.63 Å)"}, "shortest_distances_of_other_pairs_Å": {"Ba–Ni": 3.49}, "lowest_mixture_of_other_formulas": [{"formula": "Ba3As4", "space_group": "Fdd2", "share_of_atoms": 0.583, "formation_energy_eV_per_atom": -1.213, "structure_is_by_analogy": true}, {"formula": "BaNi2As2", "space_group": "C2/m", "share_of_atoms": 0.417, "formation_energy_eV_per_atom": -0.757, "structure_is_from": "the Materials Project"}], "energy_above_that_mixture_meV_per_atom": 114}, "notes_on_the_results": {"notes": ["Through its 8 As, Ba1 shares faces with 6 Ba, edges with 6 Ba and 4 Ni, and corners with 8 Ba. Through its 10 As, Ba2 shares faces with 8 Ba, edges with 8 Ba and 2 Ni, and corners with 4 Ba and 6 Ni. Through its 3 As, Ni shares edges with 6 Ba, and corners with 6 Ba.", "No lower state came from starting with parallel or opposed spins."], "on_the_method": {"known_error": "On compounds with a large volume per atom in our tests, it missed measured formation enthalpies by 0.06 eV per atom and volumes by 1.7% on average. Its competing phases and elements may have used any of our builds. Put on one zero, their energies agreed within 0.13 meV per atom in nine of ten, but about one magnetic run in fifty ended in another state."}}, "run_times": {"relaxation_and_ground_state": ["The learned potential PET-OMat, first guess at the structure, which DFT may not use (12 atoms): 7 s on 4 vCPUs (Intel Xeon).", "r²SCAN+rVV10 single point, 2 runs (12 atoms): 19 s (128 k-points, light settings) and 21 s (32 k-points, spin-polarised) on 4 vCPUs.", "r²SCAN+rVV10 single point, 9 runs: from 7 s (12 atoms, 128 k-points, spin-polarised, light settings) to 20 s (24 atoms, 64 k-points, spin-polarised, light settings) on 16 vCPUs, summing to 2.0 min.", "r²SCAN+rVV10 relaxation (12 atoms, 128 k-points, 6 steps): 15 s on 16 vCPUs (AMD EPYC).", "r²SCAN+rVV10 single point with band energies (12 atoms, 147 k-points, bands at 137 k-points): 25 s on 16 vCPUs (Intel Xeon).", "Together these used 46 vCPU-minutes."]}}